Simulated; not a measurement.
{"formula": "Zn2Ga5Sn", "space_group": "Immm", "property": "Bader charges", "method": {"name": "r²SCAN, with Bader's analysis of the density", "program": "our DFT code", "known_error": "In our tests on over 100 crystals, our DFT code's and VASP's mean charges of an element differed by 0.01 e in the median, and by about 0.3 e at most, in perchlorates, where our DFT code's match a calculation with all the electrons."}, "notes": ["A Bader charge is not an oxidation state: in a salt it's usually smaller, and in an alloy it also counts how the atoms share the space.", "Our own script averages the atoms' charges, and gives any maximum of the density on a bond between two like atoms of a non-metal or metalloid to those atoms.", "Electrons between the atoms, as in an electride, count as an atom's unless the density has a maximum there.", "The values leave out spin–orbit coupling.", "The remaining notes are on the crystal's structure and ground state.", "r²SCAN puts grey tin, the reference for Sn, about 0.1 eV per atom too far below white tin, the metal (against the real difference in Mehl et al., arXiv:2010.07168). So a metal's formation energy can be about 0.1 eV too high for each Sn atom, as our fit to measured intermetallics also finds, with a wide scatter. That changes its energy above the hull only where elemental Sn is a competing phase."], "caution": "The crystal's structure or ground state is in some doubt; see the notes after the results.", "values": {"mean_charges_e": {"Zn": -0.09, "Ga": 0.0, "Sn": 0.18}, "mean_basin_volumes_Å3": {"Zn": 15.7, "Ga": 18.1, "Sn": 26.0}}, "structure": {"cell": {"a": 3.92, "b": 7.914, "c": 9.548}, "sites": [["Zn", "4i", 0, 0, 0.2688], ["Ga", "2a", 0, 0, 0], ["Ga", "8l", 0, 0.3025, 0.3592], ["Sn", "2d", 0.5, 0, 0.5]], "relaxed_in": "r²SCAN", "starting_structure": "a calculated one from the Alexandria database"}, "ground_state": {"method": "r²SCAN", "program": "our DFT code", "energy_above_hull_meV_per_atom": 126, "magnetic_order": "none"}, "notes_on_the_results": {"notes": ["The remaining notes are on the crystal's structure and ground state.", "The crystal's relaxation moved far from the starting structure."]}, "run_times": {"this_property": ["Our DFT code, r²SCAN single point with Bader charges (8 atoms, 640 k-points): 43 s on 4 vCPUs (Intel Xeon)."]}}